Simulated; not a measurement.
{"formula": "Co3Ga", "space_group": "Fm-3m", "property": "relaxed structure and formation energy", "method": {"name": "r²SCAN", "program": "dft", "known_error": "On magnetic metals in our tests, it missed measured formation enthalpies by 0.08 eV per atom and volumes by 2% on average. Its competing phases and elements may have used one too. Put on one zero, their energies agreed within 0.13 meV per atom in nine of ten, but about one magnetic run in fifty ended in another state."}, "notes": ["A learned potential took the relaxation's first steps, and DFT finished it. No distortion of lower symmetry was looked for, except any that an order of spins or orbitals brings, so the crystal may be unstable against one.", "The hull is built from a list of measured and predicted phases of these elements, in the same method. Most of those were relaxed by a learned potential and then loosely by DFT, which in a few left the potential's cell as it was.", "In our tests the cohesive energies of 22 transition metals missed by 0.4 eV per atom on average, and a compound carries its elements' errors in proportion.", "The states at the Fermi level are averaged over about 0.1 eV.", "A label such as Co1 counts that element's sites, in the structure's order.", "The formation energy is relative to ferromagnetic fcc Co (lower in r²SCAN than its usual form) and α-Ga.", "r²SCAN puts the magnetic metals Cr, Fe and Co too low in energy beside many of their compounds, so one that has been made can seem unstable, most of all where that element is among its competing phases. In our tests, the formation energies of CoSb, Co₂P, Zr₂Co, HfCo₂, FeGe, FeSi and Cr₃Si lay about 0.1 to 0.2 eV per atom above measured ones, but those of Pt's alloys with Cr or Fe (CrPt₃, FePt, FePt₃ and Fe₃Pt) lay about as far below.", "r²SCAN can give a metal moments that are too large, or that the real one lacks, and can choose the wrong order."], "structure": {"cell": {"a": 5.674}, "sites": [["Co", "4a", 0, 0, 0], ["Co", "8c", 0.25, 0.25, 0.25], ["Ga", "4b", 0.5, 0.5, 0.5]], "relaxed_in": "r²SCAN", "before_relaxation": {"source": "a calculated one from the Alexandria database", "space_group": "Fm-3m", "cell": {"a": 5.689}, "sites": [["Co", "4a", 0, 0, 0], ["Co", "8c", 0.25, 0.25, 0.25], ["Ga", "4b", 0.5, 0.5, 0.5]]}}, "values": {"formation_energy_eV_per_atom": -0.083, "energy_above_hull_meV_per_atom": 11, "cohesive_energy_eV_per_atom": 4.34, "band_gap_eV": 0.0, "states_at_fermi_level_per_eV_per_atom": 0.76, "unenhanced_sommerfeld_coefficient_mJ_per_K2_per_mol_of_atoms": 1.79, "density_g_per_cm3": 8.96, "volume_Å3_per_atom": 11.42, "magnetic_order": "ferromagnetic", "kind_of_order_is_decided_in_this_method": true, "net_moment_μB_per_formula_unit": 5.01, "dimensions_of_bonding": 3, "is_polar": false, "nearest_neighbours_Å": {"Co–Co": 2.46, "Co–Ga": 2.46}, "neighbours": {"Co1": "8 Co at 2.46 Å and 6 Ga at 2.84 Å", "Co2": "10 Co (4 at 2.46 and 6 at 2.84 Å) and 4 Ga at 2.46 Å", "Ga": "14 Co (8 at 2.46 and 6 at 2.84 Å)"}, "lowest_mixture_of_other_formulas": [{"formula": "CoGa", "space_group": "Pm-3m", "share_of_atoms": 0.5, "formation_energy_eV_per_atom": -0.189, "structure_is_from": "the Materials Project"}, {"formula": "Co", "share_of_atoms": 0.5}], "energy_above_that_mixture_meV_per_atom": 11}, "notes_on_the_results": {"notes": ["Learned potentials relaxed some other structures of this formula and put them higher, and DFT didn't calculate them, so one may still be lower. The nearest are in space groups Pm-3m, I4/mmm and Pmmn, and are estimated to lie about 50, 50 and 75 meV per atom higher.", "The relaxed crystal is itself among the listed phases, one built by analogy with a form of Fe₃Ga."]}, "run_times": {"relaxation_and_ground_state": ["The learned potential PET-OMat, first guess at the structure, which DFT may not use (4 atoms): 11 s on 4 vCPUs (Intel Xeon).", "r²SCAN single point, 9 runs: from 5 s (4 atoms, 9×9×9 k-mesh, light settings) to 18 s (8 atoms, 864 k-points, spin-polarised) on 4 vCPUs (AMD EPYC), summing to 82 s.", "r²SCAN single point, 2 runs (16 atoms, spin-polarised): 10 s (216 k-points, light settings) and 15 s (490 k-points) on 16 vCPUs (AMD EPYC).", "r²SCAN relaxation (4 atoms, 9×9×9 k-mesh, spin-polarised, 5 steps): 9 s on 4 vCPUs (AMD EPYC).", "r²SCAN relaxation, 4 runs (spin-polarised): from 6 s (4 atoms, 17×17×17 k-mesh, 5 steps) to 19 s (16 atoms, 210 k-points, 7 steps) on 16 vCPUs (AMD EPYC), summing to 45 s.", "r²SCAN single point, 2 runs (4 atoms, 9×9×9 k-mesh, spin-polarised, light settings): 35 to 49 s each on 4 vCPUs (AMD EPYC).", "r²SCAN single point with band energies (4 atoms, 17×17×17 k-mesh, bands at 145 k-points, spin-polarised): 17 s on 4 vCPUs (AMD EPYC).", "Together these used 32 vCPU-minutes."]}}